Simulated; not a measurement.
{"formula": "UTe2I2", "space_group": "C2/m", "property": "orbital make-up of the electronic states", "method": {"name": "r²SCAN+rVV10, with Löwdin's projections of the states", "program": "our DFT code", "known_error": "In our tests on 61 crystals, our DFT code and VASP agreed within 0.05 eV on a centre and 1 point on a share nine times in ten, but another choice of orbitals often changes a share by 10 to 60% of itself, and typically moves a centre by 0.1 eV, or by 0.3 for an early metal's d and 0.7 for a metal's p."}, "notes": ["Our DFT code projects the states on free atoms' orbitals, made orthogonal by Löwdin's method, and our own script averages over energy, so counts and shares are approximate.", "A shell's centre is the mean energy of the middle 80% of its filled states, over all its element's atoms, and its marks are the means around their 10% and 90% points. Its count includes its share of the bonds, so a formally empty shell has one too.", "Energies are from the valence-band top, and states are counted down to −12 eV, or −17 for U 6d, Te 5s, Te 5p and I 5p. A shell may have gaps between its marks, so its centre is a mean and needn't be a level. Weight in a distant band can pull a mark far out, and the centre too.", "In reality the 5f states of U are much changed by spin–orbit coupling and by correlation, which are left out, so their figures are only a rough guide.", "The shares of the highest filled and the lowest empty state are means over any states that are degenerate with them. Those within 0.3 eV can differ, since a flatter band nearby can outweigh that state.", "The rest of the states lies in shells that aren't named, such as most elements' outer s, or in no orbital, as between the atoms. Most metals' empty p shells aren't projected on, so their neighbours' counts and shares take in part of that weight.", "The d shell of U is wide enough to take in part of the neighbours' states, so its weight in the filled states can be too high.", "These states are calculated without spin–orbit coupling, which would split I 5p and Te 5p.", "The remaining notes are on the crystal's structure and ground state.", "A partly filled 5f shell has several states in r²SCAN, and a calculation can end in one that is up to 0.1 eV per atom above the lowest, with another gap and another ranking of the magnetic orders.", "The ground state's moments on uranium are the spins alone, without the orbital moments that spin–orbit coupling brings. The real moments on uranium, and their order, may be quite different, or they may vanish.", "r²SCAN puts the filled 5f levels of uranium too high and the empty ones too low, so the real gap may be much wider than r²SCAN's, as it was by 1.5 to 2 eV in our tests of three dioxides.", "r²SCAN+rVV10 can choose the wrong magnetic order, or give one to a crystal that really has none."], "caution": "The crystal's structure or ground state is in some doubt; see the notes after the results.", "values": {"filled_shells": {"U 6d": {"electrons_per_atom": 2.5, "centre_eV": null, "lower_mark_eV": null, "upper_mark_eV": -0.8}, "U 5f": {"electrons_per_atom": 2.9, "centre_eV": -0.42, "lower_mark_eV": -1.9, "upper_mark_eV": -0.1}, "Te 5s": {"electrons_per_atom": 1.8, "centre_eV": -10.46, "lower_mark_eV": -11.9, "upper_mark_eV": -7.0}, "Te 5p": {"electrons_per_atom": 4.1, "centre_eV": -2.06, "lower_mark_eV": -4.3, "upper_mark_eV": -0.4}, "I 5p": {"electrons_per_atom": 5.1, "centre_eV": -2.35, "lower_mark_eV": -3.7, "upper_mark_eV": -1.1}}, "shares_within_0.3_eV_of_the_valence_band_top_percent": {"U 5f": 72, "Te 5p": 18, "I 5p": 6, "U 6d": 3, "the rest": 1}, "shares_within_0.3_eV_of_the_conduction_band_bottom_percent": {"U 5f": 66, "Te 5p": 19, "U 6d": 8, "I 5p": 4, "the rest": 1}, "shares_of_the_highest_filled_state_percent": {"U 5f": 59, "Te 5p": 29, "I 5p": 7, "U 6d": 3, "Te 5s": 1, "the rest": 1}, "shares_of_the_lowest_empty_state_percent": {"U 5f": 65, "Te 5p": 19, "U 6d": 8, "I 5p": 5, "the rest": 2}}, "structure": {"cell": {"a": 7.605, "b": 14.192, "c": 7.727, "beta": 111.9}, "sites": [["U", "4g", 0, 0.1434, 0], ["Te", "4i", 0.1303, 0, 0.3387], ["Te", "4i", 0.3415, 0, 0.1236], ["I", "8j", 0.2282, 0.2071, 0.748]], "relaxed_in": "r²SCAN+rVV10", "starting_structure": "a calculated one, made by putting other elements into a structure from the Materials Project or the Crystallography Open Database and relaxing it with the learned potential PET-OMat"}, "ground_state": {"method": "r²SCAN+rVV10", "program": "our DFT code", "energy_above_hull_meV_per_atom": 7, "magnetic_order": "antiferromagnetic"}, "notes_on_the_results": {"notes": ["Part of U 6d lies far down, among the s bands, which pull its lower mark down to −11.5 eV, and can pull its centre too, which comes out at −3.46 eV, so neither is given as a value.", "The remaining notes are on the crystal's structure and ground state.", "The ground state's band edges weren't searched for again with spin–orbit coupling, so its gap with that may be too wide."]}, "run_times": {"this_property": ["Our DFT code, r²SCAN+rVV10 single point with density of states (20 atoms, 48 k-points, 256-point k-mesh for the density of states, spin-polarised): 4.4 min on 16 vCPUs (Intel Xeon)."]}}